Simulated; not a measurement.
{"formula": "SrScSb", "space_group": "I4/mmm", "property": "magnetic ground state among collinear orders", "method": {"name": "r²SCAN+rVV10", "program": "dft", "known_error": "On metals with no moment on V to Ni or in an f shell in our tests, it told rightly whether a magnet has a net moment or is an antiferromagnet in 4 of 7, gave moments to 7 of 18 that have no magnetic order, and made weak magnets' moments several times too large. Its competing phases and elements may have used any of our builds. Put on one zero, their energies agreed within 0.13 meV per atom in nine of ten, but about one magnetic run in fifty ended in another state."}, "notes": ["The moments are spins alone, and a site's is that within a sphere whose radius is about 0.4 of its atom's shortest bond.", "The values with spin–orbit coupling rest on a further run, with no atom moved and the spins started along c. All the others leave it out.", "The polarisation is averaged over about 0.1 eV.", "r²SCAN+rVV10 can give a metal moments that are too large, or that the real one lacks, and can choose the wrong order."], "caution": "Some of these results are doubtful; see the notes after them.", "values": {"magnetic_order": "ferromagnetic", "kind_of_order_is_decided_in_this_method": false, "net_moment_μB_per_formula_unit": 0.79, "magnetisation_T": 0.1, "site_moments_μB": {"Sc": 0.5}, "spin_polarisation_at_fermi_level_percent": 49, "with_spin_orbit": {"sizes_of_spin_moments_μB": {"Sc": 0.53}, "net_spin_moment_μB_per_formula_unit": 0.87}, "without_it_on_the_same_k_points": {"sizes_of_spin_moments_μB": {"Sc": 0.53}, "net_spin_moment_μB_per_formula_unit": 0.87}, "list_of_orders": [{"order": "parallel spins", "energy_meV_per_magnetic_atom": 0}, {"order": "spins opposed in none of the Sc–Sc pairs at 3.28 Å, none of the bridged Sc–Sc pairs at 4.63 Å and all of the Sc–Sc pairs at 8.39 Å", "energy_meV_per_magnetic_atom": 2.2}, {"order": "spins opposed in 1/4 of the Sc–Sc pairs at 3.28 Å, half of the bridged Sc–Sc pairs at 4.63 Å and none of the Sc–Sc pairs at 8.39 Å", "energy_meV_per_magnetic_atom": 19.7}]}, "structure": {"cell": {"a": 4.634, "c": 16.783}, "sites": [["Sr", "4e", 0, 0, 0.172], ["Sc", "4c", 0, 0.5, 0], ["Sb", "4e", 0, 0, 0.3778]], "relaxed_in": "r²SCAN+rVV10", "starting_structure": "a calculated one from the Alexandria database"}, "ground_state": {"method": "r²SCAN+rVV10", "program": "dft", "energy_above_hull_meV_per_atom": 26}, "notes_on_the_results": {"notes": ["By their coarse meshes of k-points, the list's energies can be several meV off.", "The magnetic order is undecided, since the lowest states are too close to rank with confidence. One of them has opposed spins and no net moment, and the values are for another.", "This is the lowest state found from ten collinear starts. The list's distances and energies, per Sc, are from rougher runs with fewer k-points, on the structure relaxed from parallel spins. With the full k-points, and relaxed only where that promised a gain, the best other state lies 1.6 meV per Sc higher. The list leaves out further states, from +47 up."]}}